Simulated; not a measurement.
{"formula": "V2GaN", "space_group": "P6_3/mmc", "property": "plasma frequency and Fermi velocity", "method": {"name": "r²SCAN", "program": "The DFT code and BoltzTraP2 26.3.1", "known_error": "In our tests on 28 metals, its plasma frequencies missed the measured ones by 13% in the median and were mostly too high, most of all in the magnets Fe and FeSn, at 1.7 and 2.6 times the measured."}, "notes": ["BoltzTraP2 interpolated the bands from 483 irreducible k-points. The sums over the Fermi surface are at 300 K, without spin–orbit coupling. The plasma frequency is Drude's, unscreened. All electrons are taken to have one mean free path λ, which isn't calculated. Correlations that make electrons heavier are left out.", "These are the figures of the magnetic order that is given, and can change much with that order.", "The remaining notes are on the crystal's structure and ground state.", "r²SCAN can give a metal moments that are too large, or that the real one lacks, and can choose the wrong order."], "caution": "The crystal's structure or ground state is in some doubt; see the notes after the results.", "structure": {"cell": {"a": 2.876, "c": 13.023}, "sites": [["V", "4f", "1/3", "2/3", 0.587], ["Ga", "2c", "1/3", "2/3", 0.25], ["N", "2a", 0, 0, 0]], "relaxed_in": "r²SCAN", "starting_structure": "a calculated one from the Materials Project"}, "values": {"plasma_frequency_eV": 2.77, "rms_fermi_velocity_1e5_m_per_s": 2.24, "resistivity_times_mean_free_path_1e-16_ohm_m2": 15.0, "lowest_plasma_frequency_eV": 1.94, "highest_plasma_frequency_eV": 3.1, "resistivity_times_mean_free_path_along_best_axis_1e-16_ohm_m2": 12.3, "resistivity_times_mean_free_path_along_worst_axis_1e-16_ohm_m2": 27.1}, "ground_state": {"method": "r²SCAN", "program": "dft", "energy_above_hull_meV_per_atom": 7, "magnetic_order": "antiferromagnetic"}, "notes_on_the_results": {"notes": ["The plasma frequency is 3.10 eV in the ab plane and 1.94 along c, with a root mean square of 2.77. On their own k-mesh, these sums have 0.68 states per eV and atom at the Fermi level.", "The resistivity times λ is 12.3 × 10⁻¹⁶ Ω m² in the ab plane and 27.1 along c, with a harmonic mean of 15.0.", "The remaining notes are on the crystal's structure and ground state.", "In its magnetic order, a distortion strains the crystal by up to 0.3% and shifts atoms by up to 0.01 Å, which is averaged out in the structure that is given."]}, "run_times": {"this_property": ["r²SCAN single point with band energies, 5 runs (16 atoms, 600 k-points, spin-polarised): from 29 s (bands at 82 k-points) to 70 s (bands at 483 k-points) on 16 vCPUs (AMD EPYC), summing to 4.3 min.", "BoltzTraP2, band interpolation and Boltzmann transport, 3 runs (16 atoms): from 6 s (16 bands, 82 irreducible k-points) to 9 s (18 bands, 483 irreducible k-points) on 4 vCPUs (Intel Xeon), summing to 21 s.", "Together these used 71 vCPU-minutes."]}}